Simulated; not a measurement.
{"formula": "MgAg3In", "space_group": "P2_1/c", "property": "Bader charges", "method": {"name": "r²SCAN, with Bader's analysis of the density", "program": "our DFT code", "known_error": "In our tests on over 100 crystals, our DFT code's and VASP's mean charges of an element differed by 0.01 e in the median, and by about 0.3 e at most, in perchlorates, where our DFT code's match a calculation with all the electrons."}, "notes": ["Sites are numbered by element in the order of the structure's list, and are given only where an element's atoms differ by 0.05 e or more.", "A Bader charge is not an oxidation state: in a salt it's usually smaller, and in an alloy it also counts how the atoms share the space.", "Our own script averages the atoms' charges, and gives any maximum of the density on a bond between two like atoms of a non-metal or metalloid to those atoms.", "Electrons between the atoms, as in an electride, count as an atom's unless the density has a maximum there."], "caution": "The crystal's structure or ground state is in some doubt; see the notes after the results.", "values": {"mean_charges_e": {"Mg": 1.55, "Ag": -0.52, "In": 0.02}, "charges_of_unlike_sites_e": {"Ag1": -0.74, "Ag2": -0.43, "Ag3": -0.4}, "mean_basin_volumes_Å3": {"Mg": 6.5, "Ag": 21.8, "In": 22.6}}, "structure": {"cell": {"a": 7.398, "b": 5.676, "c": 9.29, "beta": 104.24}, "sites": [["Mg", "4e", 0.1521, 0.1782, 0.1755], ["Ag", "4e", 0.067, 0.6885, 0.1098], ["Ag", "4e", 0.3175, 0.0631, 0.4738], ["Ag", "4e", 0.4557, 0.6922, 0.7173], ["In", "4e", 0.2722, 0.5606, 0.4133]], "relaxed_in": "r²SCAN", "starting_structure": "a calculated one from the Alexandria database"}, "ground_state": {"method": "r²SCAN", "program": "our DFT code", "energy_above_hull_meV_per_atom": 53, "magnetic_order": "none"}, "notes_on_the_results": {"notes": ["The remaining notes are on the crystal's structure and ground state.", "Started from a learned potential's guess instead, DFT relaxes the crystal into another form, with space group P2_1/c and 18.64 Å³ per atom, which is 21 meV per atom lower, and which the energy above the hull doesn't count."]}, "run_times": {"this_property": ["Our DFT code, r²SCAN single point with Bader charges (20 atoms, 240 k-points): 35 s on 16 vCPUs (Intel Xeon)."]}}